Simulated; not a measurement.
{"formula": "LiHCO3", "space_group": "P-1", "property": "spin–orbit splittings at the band edges", "method": {"name": "r²SCAN with spin–orbit coupling", "program": "dft", "known_error": "In our tests on 11 semiconductors with no atom heavier than tellurium, r²SCAN's split-off energies were typically 5% under the measured ones (in Carrier and Wei, arXiv:cond-mat/0403409), while its gaps are usually too narrow, and its spin splittings have had only one test against measurement (Sakano et al., arXiv:1205.3005)."}, "notes": ["The bands, and so the gap, were made self-consistent with spin–orbit coupling, with no atom moved.", "The crystal has an inversion, which with time reversal keeps every level twofold, so no band's spins are split.", "Coordinates of k are in the reciprocal axes of the conventional cell.", "The remaining notes are on the crystal's structure and ground state.", "The gap in r²SCAN+rVV10 is typically 20 to 30% too narrow, by our tests."], "structure": {"cell": {"a": 3.222, "b": 5.346, "c": 7.296, "alpha": 111.29, "beta": 102.99, "gamma": 81.61}, "sites": [["Li", "2i", 0.1818, 0.1871, 0.3638], ["H", "2i", 0.0901, 0.7107, 0.0356], ["C", "2i", 0.1608, 0.6424, 0.2872], ["O", "2i", 0.1822, 0.8038, 0.1859], ["O", "2i", 0.0487, 0.4061, 0.1919], ["O", "2i", 0.2544, 0.7431, 0.4746]], "relaxed_in": "r²SCAN+rVV10", "starting_structure": "a guess, made by putting other elements into another crystal's structure, and relaxing or resizing it with learned potentials"}, "values": {"r²SCAN_gap_without_the_coupling_eV": 6.06, "r²SCAN_gap_with_the_coupling_eV": 6.06, "valence_top_at": "zone-boundary point k = (0, 0, 0.5)", "conduction_bottom_at": "near k = (0.47, −0.01, 0.28)", "valence_spin_splitting_meV": 0, "valence_spin_splitting_coefficient_α_eV_Å": 0, "conduction_spin_splitting_meV": 0, "conduction_spin_splitting_coefficient_α_eV_Å": 0}, "ground_state": {"method": "r²SCAN+rVV10", "program": "dft", "energy_above_hull_meV_per_atom": 0, "magnetic_order": "none"}, "notes_on_the_results": {"notes": ["Without the coupling, neither edge is a threefold level that lies clear of the other bands, so no split-off energy is given."]}, "run_times": {"this_property": ["r²SCAN single point (12 atoms, 84 k-points): 10 s on 4 vCPUs (AMD EPYC).", "r²SCAN single point (12 atoms, 420 k-points): 5 s on 16 vCPUs (AMD EPYC).", "r²SCAN single point with band energies (12 atoms, 84 k-points, bands at 294 k-points): 7 s on 16 vCPUs (Intel Xeon).", "r²SCAN single point with band energies, 2 runs (12 atoms, 84 k-points): 6 s (bands at 30 k-points) and 8 s (bands at 60 k-points) on 4 vCPUs (AMD EPYC).", "r²SCAN+SOC single point with band energies (12 atoms, 84 k-points, with a search for the band edges over many further k-points): 8 s on 16 vCPUs (Intel Xeon).", "Together these used 6.9 vCPU-minutes."]}}